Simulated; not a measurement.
{"formula": "CuC4N2H4Cl2", "space_group": "C2/m", "property": "dielectric response", "method": {"name": "r²SCAN+rVV10 finite displacements for the vibrations and the Born charges, by forces and Berry phases, and HSE06 perturbation theory for the electronic permittivity, at 0 K, in its magnetic order and averaged over that order's domains", "program": "dft", "known_error": "In our tests of this method on magnetic insulators in which HSE06 gave a value, most of them with a U, the electronic permittivity was typically 5% from the measured one (12 crystals, whose mean errors reached 10%), and the static one typically 7% (15, many measured at room temperature, whose mean errors reached 21%), but no tested crystal was molecular or hydrogen-bonded or was made of layers or chains."}, "notes": ["Perturbation theory here doesn't take r²SCAN with spin, so the electronic permittivity is HSE06's, on the same structure.", "Harmonic stretches of bonds to H lie several per cent above the real ones.", "Any group that turns in the real crystal, and would add to the static permittivity, is held here in one orientation.", "The indices and the reflectance, at normal incidence, hold well below the gap and above the vibrations, and the polarisability is by Clausius and Mossotti's relation. A single permittivity is a mean over directions, and the single index and the reflectance follow from the mean electronic permittivity. The principal indices are listed lowest first, and the birefringence is their spread.", "Tensors have x along a and y in the plane of a and b, and a Born tensor is that of the atom at its site's listed position, with a row for each direction of the field.", "The listed frequencies are harmonic, at Γ and transverse, with each degenerate set given once. Stability away from Γ wasn't calculated.", "The remaining notes are on the crystal's structure and ground state.", "r²SCAN binds monovalent Cu in halides too weakly against divalent Cu and the metal, by 0.3 to 0.5 eV for each Cu atom in our tests against measurement. So it makes the real CuCl, CuBr and CuI unstable, and halides with less Cu too stable.", "Without a U, the gap in r²SCAN+rVV10 of a compound with moments on an open d shell can be several times too narrow.", "r²SCAN+rVV10 can choose the wrong magnetic order, or give one to a crystal that really has none."], "caution": "Some of these results are doubtful; see the notes after them.", "values": {"static_permittivity": 5.42, "electronic_permittivity": 3.41, "ionic_permittivity": 2.01, "refractive_index": 1.85, "principal_refractive_indices": [1.723, 1.873, 1.936], "birefringence": 0.213, "reflectance_below_the_gap": 0.088, "electronic_polarisability_Å3_per_formula_unit": 15.5, "static_permittivity_tensor": [[5.71, 0, -1.51], [0, 4.51, 0], [-1.51, 0, 6.03]], "electronic_permittivity_tensor": [[3.5, 0, 0.08], [0, 3.75, 0], [0.08, 0, 2.98]], "born_charges_e": [{"site": "Cu", "mean": 1.65, "tensor": [[1.31, 0, 0.16], [0, 1.78, 0], [-0.06, 0, 1.86]]}, {"site": "C", "mean": 0.0, "tensor": [[-0.02, -0.77, 0.05], [0.24, -0.07, -0.12], [0.04, 0.08, 0.09]]}, {"site": "N", "mean": -0.16, "tensor": [[0.11, 0, -0.03], [0, -0.36, 0], [0.11, 0, -0.24]]}, {"site": "H", "mean": 0.22, "tensor": [[0.23, 0.1, -0.01], [-0.02, 0.21, 0.02], [-0.03, 0.09, 0.22]]}, {"site": "Cl", "mean": -1.1, "tensor": [[-1.19, 0, -0.13], [0, -0.81, 0], [-0.1, 0, -1.3]]}], "infrared_active_frequencies_cm-1": [95, 161, 182, 195, 294, 305, 374, 500, 811, 988, 1074, 1116, 1134, 1266, 1433, 1502, 3218, 3225], "permittivity_that_each_adds": [1.36, 0.04, 0.22, 0.11, 0.17, 0.02, 0.0, 0.03, 0.02, 0.0, 0.0, 0.0, 0.01, 0.0, 0.02, 0.0, 0.0, 0.0], "other_optical_frequencies_cm-1": [103, 139, 139, 208, 231, 253, 673, 712, 764, 905, 989, 1060, 1222, 1339, 1553, 1625, 3219, 3229], "highest_polar_longitudinal_frequency_cm-1": 3226}, "structure": {"cell": {"a": 11.844, "b": 6.785, "c": 3.653, "beta": 96.85}, "sites": [["Cu", "2a", 0, 0, 0], ["C", "8j", 0.0922, 0.3979, 0.9353], ["N", "4g", 0, 0.2964, 0], ["H", "8j", 0.1664, 0.316, 0.8782], ["Cl", "4i", 0.1523, 0, 0.4487]], "relaxed_in": "r²SCAN+rVV10", "starting_structure": "a measured one from the Crystallography Open Database"}, "ground_state": {"method": "r²SCAN+rVV10", "program": "dft", "energy_above_hull_meV_per_atom": 218, "magnetic_order": "antiferromagnetic"}, "notes_on_the_results": {"notes": ["Light that passes straight through the layers has indices of 1.723 and 1.936, which differ by 0.213.", "For a field straight across the layers the static permittivity is 5.36. Of the 2.01 that the ions add to the mean permittivity, 1.36 comes from the vibration at 95 cm⁻¹ (kinetic energy 56% Cl and 40% Cu), 0.22 from that at 182 cm⁻¹ (65% Cl and 23% Cu) and 0.17 from that at 294 cm⁻¹ (54% Cu and 45% Cl). The polar vibrations' mean frequency, weighted by what each adds and taken over inverse squares, is 110 cm⁻¹.", "The lowest optical vibration's kinetic energy is 56% Cl and 40% Cu, and the highest one's 91% H.", "Where the gap without exact exchange is narrow or closed, as it is here, HSE06's electronic permittivity can be far off.", "The structure's symmetry forbids piezoelectricity.", "For comparison, the crystal was relaxed again and calculated wholly in PBEsol, with a U of 7 eV on Cu, without dispersion forces. Its volume there is 6.4% larger. Its gap on the k-mesh is then 1.37 eV. That gives a mean electronic permittivity of 3.75 and a static one of 6.32, with the lowest vibration at 77 cm⁻¹. That relaxation, and any run in PBEsol with phonons or Berry phases, count in this record's times, but not in its values."]}, "run_times": {"this_property": ["r²SCAN+rVV10 finite-difference Γ-point phonons with their ground state (26 atoms, 80 k-points, spin-polarised): 8.1 min on 16 vCPUs (AMD EPYC).", "r²SCAN+rVV10 single point with Berry-phase polarisation, 40 runs (26 atoms, 150 k-points, spin-polarised): 14 to 65 s each on 16 vCPUs, summing to 25 min.", "HSE06 single point (26 atoms, 36 k-points, spin-polarised): 37 s on 16 vCPUs (AMD EPYC).", "HSE06 DFPT permittivity and Born charges with their ground state (26 atoms, 36 k-points, further k-points of its own for the field's response, spin-polarised): 5.2 min on 32 vCPUs (AMD EPYC).", "PBEsol+U single point, 2 runs (26 atoms, 36 k-points, spin-polarised): 15 to 17 s each on 4 vCPUs (Intel Xeon).", "PBEsol+U search for the lowest filling of the orbitals (26 atoms, 12 k-points, spin-polarised, light settings): 4 s on 4 vCPUs (AMD EPYC 9R05).", "PBEsol+U relaxation, 2 runs (26 atoms, 36 k-points, spin-polarised): 56 s (2 steps) and 78 s (13 steps) on 4 vCPUs (Intel Xeon).", "PBEsol+U relaxation (26 atoms, 144 k-points, spin-polarised, 2 steps): 14 s on 16 vCPUs (AMD EPYC).", "PBEsol+U single point with band energies, 2 runs (26 atoms, 144 k-points, spin-polarised): 13 s (bands at 30 k-points) and 24 s (bands at 156 k-points) on 16 vCPUs (AMD EPYC).", "PBEsol+U single point with band energies (26 atoms, 144 k-points, bands at 60 k-points, spin-polarised): 4 s on one H100 GPU.", "PBEsol+U DFPT Γ-point phonons, permittivity and Born charges with their ground state (26 atoms, 80 k-points, further k-points of its own for the field's response, spin-polarised): 3.5 min on 16 vCPUs (AMD EPYC).", "Together these used 13 vCPU-hours and 4 s of an H100."]}}